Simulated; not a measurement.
{"formula": "Mn2Ni", "space_group": "I4_1/amd", "property": "relaxed structure and formation energy", "method": {"name": "r²SCAN", "program": "dft", "known_error": "On magnetic metals in our tests, it missed measured formation enthalpies by 0.08 eV per atom and volumes by 2% on average. Its competing phases and elements may have used any of our builds. Put on one zero, their energies agreed within 0.13 meV per atom in nine of ten, but about one magnetic run in fifty ended in another state."}, "notes": ["A learned potential took the relaxation's first steps, and DFT finished it. No distortion of lower symmetry was looked for, except any that an order of spins or orbitals brings, so the crystal may be unstable against one.", "The hull is built from a list of measured and predicted phases of these elements, in the same method. Most of those were relaxed by a learned potential and then loosely by DFT, which in a few left the potential's cell as it was.", "In our tests the cohesive energies of 22 transition metals missed by 0.4 eV per atom on average, and a compound carries its elements' errors in proportion.", "The states at the Fermi level are averaged over about 0.1 eV.", "A label such as Mn1 counts that element's sites, in the structure's order.", "The formation energy is relative to antiferromagnetic δ-Mn (lower in r²SCAN than its usual form) and ferromagnetic fcc Ni.", "Our list of phases has no other structure of this formula, so none was compared.", "r²SCAN can give a metal moments that are too large, or that the real one lacks, and can choose the wrong order.", "r²SCAN's large moments on Mn made several metals' volumes over 5% too large in our tests."], "caution": "Some of these results are doubtful; see the notes after them.", "structure": {"origin_choice": 2, "cell": {"a": 3.631, "c": 22.968}, "sites": [["Mn", "8e", 0, 0.25, 0.1243], ["Mn", "8e", 0, 0.25, 0.2882], ["Ni", "8e", 0, 0.25, 0.7921]], "relaxed_in": "r²SCAN", "before_relaxation": {"source": "a calculated one from the Alexandria database", "space_group": "I4_1/amd", "origin_choice": 2, "cell": {"a": 3.577, "c": 21.664}, "sites": [["Mn", "8e", 0, 0.25, 0.1253], ["Mn", "8e", 0, 0.25, 0.2957], ["Ni", "8e", 0, 0.25, 0.7918]]}}, "values": {"formation_energy_eV_per_atom": -0.156, "energy_above_hull_meV_per_atom": 40, "cohesive_energy_eV_per_atom": 3.86, "band_gap_eV": 0.0, "states_at_fermi_level_per_eV_per_atom": 0.53, "unenhanced_sommerfeld_coefficient_mJ_per_K2_per_mol_of_atoms": 1.26, "density_g_per_cm3": 7.39, "volume_Å3_per_atom": 12.62, "magnetic_order": "antiferromagnetic", "kind_of_order_is_decided_in_this_method": true, "net_moment_μB_per_formula_unit": 0.0, "dimensions_of_bonding": 3, "is_polar": false, "nearest_neighbours_Å": {"Mn–Mn": 2.52, "Mn–Ni": 2.57}, "neighbours": {"Mn1": "8 Mn (4 at 2.57, 2 at 2.69 and 2 at 2.71 Å) and 4 Ni (2 at 2.62 and 2 at 2.64 Å) [cuboctahedron]", "Mn2": "6 Mn (2 at 2.52, 2 at 2.69 and 2 at 2.71 Å) and 6 Ni (4 at 2.57 and 2 at 2.59 Å) [cuboctahedron]", "Ni": "10 Mn at 2.57 to 2.64 Å and 2 Ni at 2.65 Å [cuboctahedron]"}, "lowest_mixture_of_other_formulas": [{"formula": "Mn3Ni2", "space_group": "P4/mmm", "share_of_atoms": 0.833, "formation_energy_eV_per_atom": -0.235, "structure_is_by_analogy": true}, {"formula": "Mn", "share_of_atoms": 0.167}], "energy_above_that_mixture_meV_per_atom": 40}, "notes_on_the_results": {"notes": ["A non-collinear magnetic order, of which none was calculated, is likely to be lower.", "In its magnetic order, a distortion shifts atoms by up to 0.02 Å, which is averaged out in the structure that is given."]}, "run_times": {"relaxation_and_ground_state": ["The learned potential PET-OMat, first guess at the structure, which DFT may not use (12 atoms): 7 s on 4 vCPUs (AMD EPYC).", "r²SCAN single point, 47 runs (12 atoms, spin-polarised): from 16 s (100 k-points) to 50 s (200 k-points, light settings) on 4 vCPUs (AMD EPYC), summing to 28 min.", "r²SCAN single point, 10 runs (spin-polarised): from 19 s to 41 s (both of those: 12 atoms, 675 k-points) on 16 vCPUs (AMD EPYC), summing to 4.3 min.", "r²SCAN relaxation, 9 runs (spin-polarised): from 16 s (12 atoms, 256 k-points, 5 steps) to 80 s (24 atoms, 128 k-points, 7 steps) on 16 vCPUs (AMD EPYC), summing to 5.5 min.", "r²SCAN single point with band energies (12 atoms, 675 k-points, bands at 282 k-points, spin-polarised): 57 s on 16 vCPUs (AMD EPYC).", "Together these used 4.7 vCPU-hours."]}}